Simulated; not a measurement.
{"material": "amorphous Ta₄₇Si₂₅La₁₉Hf₉ oxide", "family": "amorphous high-κ oxides", "design": {"base": "Ta", "second": "Si", "second_percent": 25, "third": "La", "third_percent": 19, "fourth": "Hf", "fourth_percent": 9, "nitrogen": 0}, "nominal_atomic_percent": {"Hf": 2.87, "La": 6.05, "O": 68.15, "Si": 7.96, "Ta": 14.97}, "method": "One cell of this glass, which learned potentials quenched from the melt and DFT then relaxed. One cell's values scatter about the glass's. Springs kept the hot anions from pairing. So fast a quench leaves more disorder than a real glass has, and the composition may really crystallise or unmix. VASP then calculated the cells in r²SCAN+rVV10 at one k-point, without spin. A cell counts as relaxed if no force is over 0.15 eV/Å. A learned potential proposes how the ions follow a strain or a field, and directions in which it slides are pinned. That can leave one cell's modulus a fifth too high. The moduli are Voigt's averages, an upper bound. Neighbours are counted within 1.32 times the cation's usual distance to its three nearest anions, and their means are over the cations. The mean bond length averages each kind of bond's median. The formation energy is from the elements' crystals and molecules, whose runs had their own cutoff and k-meshes, with no correction. The electrons' responses are plain r²SCAN's. The spectrum is of independent electrons on a finer mesh, with the empty bands raised by HSE06's shift. Tauc's line is fitted where α is 30,000 to 200,000 per cm, and no gap is given where it ends well below the cells' lowest transitions. The index is at 633 nm, from ε∞ in a finite field, with that spectrum's dispersion.", "check_against_measurements": {"summary": "Against measurements on dense films and bulk glasses of oxides and oxynitrides, this method's mean error, and its root-mean-square error in a change, were: density 1% low and 5% (45 cases); Young's modulus 18% low and 21% (29 cases); index 1% high and 3% (34 cases); dielectric constant κ 3% low and 37% (76 cases); Tauc gap 13% low and 23% (31 cases, and 1 with no value). Over amorphous materials of all sorts, they were 1% high and 2% for 50 bond lengths, and 1% high and 13% for 53 coordination numbers. No formation energy or thermal conductivity was compared.", "properties": {"density": {"bar": "met", "least_change_taken_as_resolved": "12%"}, "Young's modulus": {"bar": "missed, with an error in a change of 21% (23% among films), against a bar of 11% and 64% for predicting no change", "least_change_taken_as_resolved": "26%"}, "refractive index": {"bar": "missed, with an error in a change of 4.1% among films, against a bar of 3.5% and 19% for predicting no change", "least_change_taken_as_resolved": "7%"}, "dielectric constant κ": {"bar": "missed, with an error in a change of 37% (45% among films), against a bar of 15% and 90% for predicting no change", "least_change_taken_as_resolved": "57%"}, "Tauc gap": {"bar": "missed, with an error in a change of 23%, against a bar of 9% and 39% for predicting no change", "least_change_taken_as_resolved": "26%"}, "mean bond length": {"bar": "missed, with an error in a change of 2.7% among films, against a bar of 2% and 22% for predicting no change", "least_change_taken_as_resolved": "4%"}, "mean coordination number": {"bar": "missed, with an error in a change of 13% (15% among films), against a bar of 10% and 69% for predicting no change", "least_change_taken_as_resolved": "17%"}}}, "atoms_in_the_cell": {"Hf": 3, "La": 6, "O": 66, "Si": 8, "Ta": 14}, "density_g_per_cm3": 6.061, "youngs_modulus_gpa": 70.946, "mean_coordination": 5.484, "mean_bond_length_angstrom": 2.043, "formation_energy_ev_per_atom": -3.205, "bulk_modulus_gpa": 49.986, "shear_modulus_gpa": 28.076, "failures": [], "structure_from_the_learned_potential": {"cubic_cell_side_angstrom": 11.266, "positions_angstrom": {"Hf": [[7.801, 3.463, 6.269], [11.183, 6.305, 9.163], [0.5, 5.723, 5.783]], "La": [[5.509, 3.094, 2.794], [7.145, 4.437, 9.82], [11.139, 0.853, 10.754], [9.051, 8.142, 0.213], [2.85, 3.096, 5.647], [3.087, 4.11, 10.141]], "O": [[9.446, 10.303, 10.578], [9.113, 6.191, 8.948], [10.113, 2.789, 0.565], [0.452, 4.853, 7.846], [3.453, 0.51, 2.11], [6.832, 11.26, 4.12], [7.912, 9.438, 1.711], [8.284, 2.034, 3.084], [8.191, 6.068, 2.604], [3.713, 7.472, 4.241], [10.881, 5.056, 1.778], [0.507, 3.651, 5.731], [1.354, 3.448, 0.552], [3.872, 3.094, 0.893], [2.109, 0.806, 0.051], [0.91, 6.602, 3.997], [6.4, 0.453, 8.749], [10.409, 8.066, 2.241], [4.97, 1.335, 6.181], [3.068, 2.787, 3.378], [10.641, 8.472, 9.207], [2.14, 8.987, 10.931], [4.393, 10.472, 10.885], [6.584, 1.384, 1.171], [6.382, 3.238, 7.607], [0.025, 7.241, 11.208], [3.969, 0.236, 8.398], [2.33, 0.489, 6.243], [8.469, 1.464, 10.323], [5.33, 2.808, 9.96], [4.619, 8.212, 9.343], [10.867, 4.771, 10.379], [9.248, 10.926, 3.906], [8.26, 1.647, 5.646], [11.232, 7.258, 7.07], [9.841, 5.735, 5.01], [5.147, 9.675, 7.233], [3.906, 10.062, 4.722], [2.051, 6.872, 1.303], [7.458, 4.253, 4.479], [0.592, 11.001, 4.449], [9.631, 0.461, 1.458], [9.245, 10.631, 7.93], [6.991, 9.567, 9.823], [0.452, 9.992, 6.832], [7.463, 6.222, 0.114], [3.48, 2.973, 8.031], [4.492, 6.551, 7.256], [4.728, 4.332, 4.934], [2.534, 5.466, 5.808], [4.91, 5.512, 9.683], [5.756, 5.157, 2.029], [11.141, 1.29, 6.549], [8.59, 8.11, 7.134], [1.966, 6.475, 9.831], [3.397, 9.188, 2.215], [7.683, 3.841, 0.978], [0.829, 10.347, 1.564], [6.728, 6.836, 8.605], [8.3, 8.118, 4.384], [9.253, 3.313, 7.699], [0.63, 1.611, 2.44], [5.756, 8.875, 3.338], [0.54, 2.298, 9.017], [6.207, 6.6, 5.018], [7.909, 5.554, 6.687]], "Si": [[7.234, 5.395, 1.484], [1.663, 7.469, 11.091], [0.767, 0.076, 6.004], [5.096, 6.798, 8.728], [4.159, 8.889, 3.598], [8.188, 0.896, 4.241], [8.114, 6.716, 7.782], [11.095, 4.043, 0.515]], "Ta": [[2.885, 10.419, 0.816], [10.293, 8.941, 7.517], [11.032, 0.011, 2.742], [4.117, 10.986, 6.355], [2.501, 2.126, 1.712], [7.508, 9.524, 3.453], [8.295, 1.91, 1.124], [5.197, 10.04, 9.219], [0.368, 6.729, 2.26], [4.414, 6.125, 5.402], [8.071, 6.127, 4.524], [5.069, 1.998, 8.343], [8.19, 11.048, 9.425], [11.067, 2.994, 7.484]]}}, "structure_relaxed_by_dft": {"cubic_cell_side_angstrom": 11.24, "positions_angstrom": {"Hf": [[7.779, 3.455, 6.251], [11.155, 6.303, 9.142], [0.497, 5.711, 5.754]], "La": [[5.492, 3.1, 2.769], [7.126, 4.4, 9.797], [11.126, 0.911, 10.772], [8.985, 8.152, 0.168], [2.848, 3.076, 5.648], [3.04, 4.061, 10.107]], "O": [[9.468, 10.317, 10.537], [9.086, 6.183, 8.945], [10.046, 2.831, 0.637], [0.484, 4.842, 7.829], [3.448, 0.51, 2.111], [6.793, 11.18, 4.172], [7.865, 9.427, 1.677], [8.203, 1.988, 3.096], [8.18, 6.079, 2.577], [3.711, 7.42, 4.189], [10.848, 5.121, 1.803], [0.494, 3.644, 5.703], [1.314, 3.447, 0.592], [3.841, 3.117, 0.904], [2.138, 0.843, 0.044], [0.863, 6.701, 4.015], [6.404, 0.46, 8.729], [10.388, 8.195, 2.211], [4.992, 1.342, 6.161], [3.07, 2.763, 3.394], [10.602, 8.459, 9.17], [2.161, 8.98, 10.857], [4.414, 10.462, 10.846], [6.53, 1.375, 1.155], [6.371, 3.231, 7.609], [0.023, 7.256, 11.17], [3.975, 0.204, 8.357], [2.36, 0.47, 6.21], [8.456, 1.491, 10.312], [5.304, 2.774, 9.949], [4.611, 8.178, 9.347], [10.822, 4.777, 10.373], [9.215, 10.878, 3.904], [8.244, 1.624, 5.664], [11.182, 7.211, 7.06], [9.821, 5.692, 4.998], [5.193, 9.63, 7.207], [3.917, 10.01, 4.687], [2.04, 6.912, 1.325], [7.446, 4.227, 4.448], [0.593, 10.952, 4.43], [9.594, 0.457, 1.468], [9.24, 10.615, 7.879], [7.027, 9.54, 9.785], [0.491, 9.945, 6.821], [7.409, 6.201, 0.097], [3.458, 2.944, 8.013], [4.44, 6.543, 7.242], [4.748, 4.295, 4.971], [2.523, 5.443, 5.741], [4.867, 5.463, 9.655], [5.717, 5.206, 2.085], [11.157, 1.281, 6.542], [8.54, 8.094, 7.121], [1.963, 6.437, 9.828], [3.433, 9.164, 2.171], [7.599, 3.833, 1.016], [0.858, 10.318, 1.503], [6.692, 6.78, 8.576], [8.335, 8.084, 4.376], [9.233, 3.309, 7.683], [0.605, 1.565, 2.415], [5.773, 8.796, 3.327], [0.552, 2.32, 9.019], [6.212, 6.587, 5.046], [7.916, 5.523, 6.674]], "Si": [[7.184, 5.404, 1.488], [1.669, 7.47, 11.066], [0.795, 0.055, 5.988], [5.06, 6.76, 8.715], [4.175, 8.84, 3.564], [8.143, 0.859, 4.265], [8.086, 6.695, 7.77], [11.041, 4.082, 0.558]], "Ta": [[2.905, 10.398, 0.791], [10.261, 8.918, 7.467], [11.0, 11.181, 2.718], [4.155, 10.943, 6.314], [2.478, 2.12, 1.726], [7.513, 9.479, 3.442], [8.251, 1.899, 1.131], [5.214, 9.992, 9.182], [0.346, 6.815, 2.265], [4.407, 6.1, 5.389], [8.054, 6.106, 4.504], [5.062, 1.975, 8.319], [8.196, 11.045, 9.382], [11.052, 2.997, 7.469]]}}, "run_times": ["melt and quench on the learned potential PET-MAD-S 1.6 (with VASP's single points, to correct its pressure), 6 runs (97 to 104 atoms): 6,870 to 7,899 s each on 4 vCPUs (AMD EPYC).", "r²SCAN+rVV10 relaxation in VASP, 6 runs (97 to 104 atoms): 401 to 9,302 s each on 16 vCPUs (AMD EPYC, Intel Xeon).", "r²SCAN response to a field in VASP, 3 runs (97 to 104 atoms): 1,597 to 3,121 s each on 16 vCPUs (AMD EPYC, Intel Xeon).", "r²SCAN+rVV10 force constants in VASP, 3 runs (97 to 104 atoms): 607 to 1,466 s each on 16 vCPUs (AMD EPYC, Intel Xeon).", "r²SCAN+rVV10 elastic constants in VASP, 5 runs (97 to 104 atoms): 824 to 2,221 s each on 16 vCPUs (AMD EPYC, Intel Xeon).", "HSE06 levels in VASP, 3 runs (97 to 104 atoms): 121 to 546 s each on 16 vCPUs (AMD EPYC).", "r²SCAN optical spectrum in VASP, 3 runs (97 to 104 atoms): 526 to 1,109 s each on 16 vCPUs (AMD EPYC)."]}